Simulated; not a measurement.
{"formula": "La4AlSn3", "space_group": "Pmm2", "property": "Mössbauer parameters", "of": {"nucleus": "119Sn"}, "method": {"name": "r²SCAN", "program": "dft", "known_error": "In our tests its isomer shifts missed 27 measured ones by 0.12 mm/s on average, and its splittings were typically a quarter off, and too large for tin(II)."}, "notes": ["The parameters are for atoms at rest. Velocities are for the γ ray of 23.87 keV. The splitting has the sign of eQVzz, for the excited level's tabulated quadrupole moment Q of −132 mb (Stone, IAEA, INDC(NDS)-0833, 2021). A site's number counts its element's sites in the structure's order.", "The hyperfine field rests on the calculated magnetic order, leaves out its orbital and dipolar parts, and isn't given as a value. At Sb in Pd₂MnSb it was 15% too large (Phys. Rev. C 13, OSTI 7362589).", "The isomer shift is against CaSnO₃ or SnO₂, from the density at the nucleus by a straight line that is fitted to the measured shifts of 27 sites. How well it ranks similar crystals hasn't been tested.", "Spin–orbit coupling is left out, which can move the gradients at and beside Sn. In our tests it moved some heavy elements' by next to nothing, and Bi's in Bi₂Se₃ by over half.", "The gradients are those of the magnetic state, whose order, uneven filling of the orbitals or slight distortion can give a site a gradient or an asymmetry that the structure's symmetry forbids."], "caution": "The crystal's structure or ground state is in some doubt; see the notes after the results.", "values": {"sites": {"Sn1": {"isomer_shift_mm_per_s": 1.96, "quadrupole_splitting_mm_per_s": 1.25, "Vzz_1e21_V_per_m2": -15.0, "asymmetry": 0.1, "Vzz_axis": "along b", "contact_hyperfine_field_T": null}, "Sn2": {"isomer_shift_mm_per_s": 1.82, "quadrupole_splitting_mm_per_s": 0.71, "Vzz_1e21_V_per_m2": -7.93, "asymmetry": 0.7, "Vzz_axis": "along b", "contact_hyperfine_field_T": null}, "Sn3": {"isomer_shift_mm_per_s": 1.96, "quadrupole_splitting_mm_per_s": 1.24, "Vzz_1e21_V_per_m2": -14.9, "asymmetry": 0.19, "Vzz_axis": "along b", "contact_hyperfine_field_T": null}}, "mean_isomer_shift_mm_per_s": 1.92}, "structure": {"cell": {"a": 4.429, "b": 4.779, "c": 11.985}, "sites": [["La", "1a", 0, 0, 0], ["La", "1b", 0, 0.5, 0.4921], ["La", "1c", 0.5, 0, 0.7149], ["La", "1d", 0.5, 0.5, 0.2187], ["Al", "1a", 0, 0, 0.2817], ["Sn", "1b", 0, 0.5, 0.7711], ["Sn", "1c", 0.5, 0, 0.4287], ["Sn", "1d", 0.5, 0.5, 0.9392]], "relaxed_in": "r²SCAN", "starting_structure": "a calculated one from the Alexandria database"}, "ground_state": {"method": "r²SCAN", "program": "dft", "energy_above_hull_meV_per_atom": 39, "magnetic_order": "antiferromagnetic"}, "notes_on_the_results": {"notes": ["At Sn1 the calculation gives a contact hyperfine field of size 5.0 T.", "At Sn2 the calculation gives a contact hyperfine field of size 6.7 T.", "At Sn3 the calculation gives a contact hyperfine field of size 3.8 T.", "By Löwdin's projections, Sn1's valence shell holds 1.37 s and 2.93 p electrons, of which the p orbital along the axis of Vzz holds 1.11 electrons, and the two across it 0.91 each on average; Sn2's valence shell holds 1.30 s and 3.05 p electrons, of which the p orbital along the axis of Vzz holds 1.09 electrons, and the two across it 0.98 each on average; Sn3's valence shell holds 1.37 s and 2.94 p electrons, of which the p orbital along the axis of Vzz holds 1.11 electrons, and the two across it 0.91 each on average. These counts move charge from anions to cations, so they compare only between sites with like neighbours, and to about 0.03 electron. In our tests such counts followed large changes of a gradient, but not always those of about 10%. In a few test crystals an s electron was worth about +3.6 mm/s of shift, and a p electron −0.4.", "The remaining notes are on the crystal's structure and ground state.", "DFT often gives a metal weak moments that the real one lacks, so this one's may not be real."]}, "run_times": {"this_property": ["r²SCAN single point with electric field gradients, 2 runs (16 atoms, spin-polarised): 97 s (216 k-points) and 1.7 min (360 k-points) on 16 vCPUs (AMD EPYC).", "r²SCAN single point (16 atoms, 216 k-points, spin-polarised): 2.4 min on 16 vCPUs (Intel Xeon).", "Together these used 92 vCPU-minutes."]}}